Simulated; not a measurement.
{"formula": "PrCrTeO6", "space_group": "P-31c", "property": "electric field gradients and quadrupole couplings", "method": {"name": "r²SCAN+U (U = 1 eV on Cr)", "program": "our DFT code", "known_error": "In our tests on 74 crystals, none a known magnet or with a U, 83 quadrupole couplings lay typically 10% from the measured ones, but small ones can be far off, and in four salts with nearly degenerate d orbitals Fe's Mössbauer splittings were mostly 1.6 to 3 times too large."}, "notes": ["The gradients are for atoms at rest. Vzz is the tensor's principal value of largest size. A coupling is the size of eQVzz/h, for the isotope's tabulated quadrupole moment Q (Stone, IAEA, INDC(NDS)-0833, 2021).", "Spin–orbit coupling is left out, which can move the gradients at and beside Te. In our tests it moved some heavy elements' by next to nothing, and Bi's in Bi₂Se₃ by over half.", "The gradients are those of the magnetic state, whose order, uneven filling of the orbitals or slight distortion can give a site a gradient or an asymmetry that the structure's symmetry forbids. Where it makes a site's atoms differ, the largest is given. An NQR line leaves out the hyperfine field of that order, which would split it.", "Any hyperfine field from the 4f moments of Pr is left out.", "The remaining notes are on the crystal's structure and ground state.", "Pr is calculated as trivalent, with its 4f electrons held in the core, so their moment and levels are left out. Its PAW file is pslibrary's, regenerated with an added f projector that was set by agreement with VASP.", "Pr's filled 4f level can really lie above the anions' bands, and narrow the gap greatly.", "In our tests on oxides, the gap in r²SCAN with a U missed measured ones by 0.5 eV on average, and was about as often too wide as too narrow.", "The ground state's values with spin–orbit coupling are our DFT code's without it, plus the changes that VASP finds in r²SCAN+U, since our DFT code can't add it with our PAW files that hold 4f electrons in the core.", "r²SCAN+U can choose the wrong magnetic order, or give one to a crystal that really has none."], "values": {"sites": {"Pr": {"Vzz_1e21_V_per_m2": null}, "Cr": {"Vzz_1e21_V_per_m2": 0.99, "asymmetry": 0.02, "isotope": "53Cr", "quadrupole_coupling_size_MHz": 3.58, "highest_NQR_line_MHz": 1.79}, "Te": {"Vzz_1e21_V_per_m2": 2.83, "asymmetry": 0.04}, "O": {"Vzz_1e21_V_per_m2": 9.61, "asymmetry": 0.59, "Vzz_axis": "towards a neighbouring Te", "isotope": "17O", "quadrupole_coupling_size_MHz": 5.95, "highest_NQR_line_MHz": 1.68}}}, "structure": {"cell": {"a": 5.167, "c": 10.298}, "sites": [["Pr", "2b", 0, 0, 0], ["Cr", "2c", "1/3", "2/3", 0.25], ["Te", "2d", "2/3", "1/3", 0.25], ["O", "12i", 0.0089, 0.3747, 0.6452]], "relaxed_in": "r²SCAN+U (U = 1 eV on Cr)", "starting_structure": "a calculated one from the Materials Project"}, "ground_state": {"method": "r²SCAN+U", "program": "our DFT code", "energy_above_hull_meV_per_atom": 0, "magnetic_order_without_4f_moments": "antiferromagnetic"}, "notes_on_the_results": {"notes": ["In 10²¹ V/m², Vzz comes out as −9.82 (asymmetry 0.00) at Pr. That isn't given as a value, since the 4f electrons are frozen as a round shell, which leaves out their own gradient.", "By Löwdin's projections, O's p orbital along the axis of Vzz holds 1.52 electrons, and the two across it 1.77 each on average. These counts move charge from anions to cations, so they compare only between sites with like neighbours, and to about 0.03 electron. In our tests such counts followed large changes of a gradient, but not always those of about 10%."]}, "run_times": {"this_property": ["Our DFT code, r²SCAN+U single point with electric field gradients (36 atoms, 128 k-points, spin-polarised): 39 s on 16 vCPUs (AMD EPYC).", "Our DFT code, r²SCAN+U single point (36 atoms, 128 k-points, spin-polarised): 96 s on 16 vCPUs (Intel Xeon).", "Together these used 36 vCPU-minutes."]}}